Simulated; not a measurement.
{"formula": "La3Rh2Pd2Ge4", "space_group": "Immm", "property": "electric field gradients and quadrupole couplings", "method": {"name": "r²SCAN", "program": "our DFT code", "known_error": "In our tests on 74 crystals, 83 quadrupole couplings of various elements lay typically 10% from the measured ones, and within 25% four times in five, though small ones can be far off."}, "notes": ["The gradients are for atoms at rest. Vzz is the tensor's principal value of largest size. A coupling is the size of eQVzz/h, for the isotope's tabulated quadrupole moment Q (Stone, IAEA, INDC(NDS)-0833, 2021). A site's number counts its element's sites in the structure's order.", "The gradient at Pd is what is left of large parts that cancel. In our repeats of gradients over 0.3 × 10²¹ V/m² that passed our other checks, our DFT code's and VASP's sizes differed by over a quarter at 3 of 36 sites of Pd and 12 of 55 of Pt."], "caution": "Some of these results are doubtful; see the notes after them.", "values": {"sites": {"La1": {"Vzz_1e21_V_per_m2": -3.41, "asymmetry": 0.01, "Vzz_axis": "along a", "isotope": "139La", "quadrupole_coupling_size_MHz": 17.0, "highest_NQR_line_MHz": 3.64}, "La2": {"Vzz_1e21_V_per_m2": -5.51, "asymmetry": 0.03, "Vzz_axis": "along a", "isotope": "139La", "quadrupole_coupling_size_MHz": 27.4, "highest_NQR_line_MHz": 5.88}, "Rh": {"Vzz_1e21_V_per_m2": 13.2, "asymmetry": 0.23}, "Pd": {"Vzz_1e21_V_per_m2": 3.68, "asymmetry": 0.18, "isotope": "105Pd", "quadrupole_coupling_size_MHz": 58.8, "highest_NQR_line_MHz": 17.5}, "Ge1": {"Vzz_1e21_V_per_m2": -6.17, "asymmetry": 0.73, "isotope": "73Ge", "quadrupole_coupling_size_MHz": 29.2, "highest_NQR_line_MHz": 4.65}, "Ge2": {"Vzz_1e21_V_per_m2": -2.97, "asymmetry": 0.17, "isotope": "73Ge", "quadrupole_coupling_size_MHz": 14.1, "highest_NQR_line_MHz": 2.34}}}, "structure": {"cell": {"a": 4.239, "b": 4.312, "c": 25.237}, "sites": [["La", "2a", 0, 0, 0], ["La", "4j", 0.5, 0, 0.3557], ["Rh", "4j", 0.5, 0, 0.0986], ["Pd", "4i", 0, 0, 0.2489], ["Ge", "4i", 0, 0, 0.4503], ["Ge", "4j", 0.5, 0, 0.1958]], "relaxed_in": "r²SCAN", "starting_structure": "a calculated one from the Open Quantum Materials Database"}, "ground_state": {"method": "r²SCAN", "program": "our DFT code", "energy_above_hull_meV_per_atom": 76, "magnetic_order": "none"}, "notes_on_the_results": {"notes": ["At Rh, Pd, Ge1 and Ge2, a coarser mesh of k-points may change the gradient by up to a quarter, or by 0.04 × 10²¹ V/m² where it is small.", "The remaining notes are on the crystal's structure and ground state.", "The crystal lies 76 meV per atom above another structure of this formula, one from OQMD in space group Immm too but with its atoms arranged differently."]}, "run_times": {"this_property": ["Our DFT code, r²SCAN single point with electric field gradients (11 atoms, 880 k-points): 37 s on 16 vCPUs (Intel Xeon).", "Our DFT code, r²SCAN single point with electric field gradients (11 atoms, 400 k-points): 38 s on 4 vCPUs (Intel Xeon).", "Together these used 12 vCPU-minutes."]}}